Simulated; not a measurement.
{"formula": "InSiO3", "space_group": "P-31m", "property": "point defect", "of": {"defect": "In vacancy"}, "method": {"name": "HSE06 supercell at one k-point, with the atoms held where r²SCAN left them after a search in PBEsol, and corrected for its size", "program": "VASP 6.6.1, with our DFT code for the band gap and the permittivities, and pydefect 0.10.1 for the correction", "known_error": "This sort of defect wasn't checked systematically, but donors' levels deeper than 0.1 eV were 0.3 eV from measured ones on average, and anion vacancies' 0.5 eV; it binds localised holes less deeply than our study in r²SCAN, by up to 2 eV in the widest gaps."}, "notes": ["Charges from +3 to −3 were calculated, in a supercell of 80 atoms whose images lie 10.7 Å apart. There, at one mean-value k-point, away from Γ, VASP relaxed 26 defect structures with PBEsol, and then, with r²SCAN, the best at each charge that the defect held. A relaxation stops, often at its first step in the second functional, once it is predicted to gain under 4 meV more in the first or 8 meV in the second, and that gain is counted. One that runs out of steps may have up to 50 meV left. The size correction (after Kumagai and Oba) uses a static permittivity of 7.6 to 9.2 by axis.", "VASP then ran HSE06 on six of the defect's structures and on the perfect cell, with the atoms held. Those are the states that were stable in r²SCAN or might become so, and the hybrid hasn't tested any other charge. The valence-band top is the perfect cell's highest level, moved by r²SCAN's step from its k-point to the true top, and the gap of 4.4 eV is HSE06's by our DFT code.", "Only the nearest neighbours are listed, so longer bonds may be left out.", "The remaining notes are on the crystal's structure and ground state.", "The gap in r²SCAN is typically 20 to 30% too narrow, by our tests."], "caution": "Some of these results are doubtful; see the notes after them.", "values": {"host_band_gap_eV": 4.35, "stable_charges": null, "transition_levels": [{"charges": "+2/-1", "above_valence_band_eV": null, "below_conduction_band_eV": null}, {"charges": "-1/-2", "above_valence_band_eV": 2.27, "below_conduction_band_eV": 2.09}, {"charges": "-2/-3", "above_valence_band_eV": 3.33, "below_conduction_band_eV": 1.02}]}, "structure": {"cell": {"a": 4.75, "c": 6.827}, "sites": [["In", "2e", 0, 0, 0.3007], ["Si", "2c", "1/3", "2/3", 0], ["O", "6k", 0.379, 0, 0.1437]], "relaxed_in": "r²SCAN", "starting_structure": "a calculated one from the Alexandria database"}, "ground_state": {"method": "r²SCAN", "program": "our DFT code", "energy_above_hull_meV_per_atom": 74, "magnetic_order": "none"}, "notes_on_the_results": {"notes": ["The study in r²SCAN has these doubts. The closed shell at a charge of +1 came out unstable beside a stable open one, from whose structure it wasn't started. So a lower form or spin of it may have been missed, and its energy and levels aren't settled. Two or more of the vacancy's holes can bond the anions around it in many ways, and the search began from few of those. In our tests on cations' vacancies a wider one lowered some states by over 1 eV, and changed the stable charges of 25 of 38, mostly by adding a positive one low in the gap. So at the charges that hold that many holes the energy may be too high, and a stable charge or a level may be missing or wrong. By this method a hole also traps itself in the perfect crystal, by 0.32 eV, so no more than the rest of its depth binds it to the defect. The hybrid ran only on its structures, so a level beside a charge of +1 isn't settled here either.", "As the Fermi level rises through the gap, the defect's charge seems to go from +2 to −1, then −2, then −3. (+2/−1) isn't settled, and came out 1.11 eV above the valence-band top and 3.24 eV below the conduction-band bottom. It takes more than one electron at once (negative U), and there the charge +1 lies 0.70 eV higher and 0 lies 0.25 eV higher. (−1/−2) lies 2.27 eV above the valence-band top and 2.09 eV below the conduction-band bottom. (−2/−3) lies 3.33 eV above the valence-band top and 1.02 eV below the conduction-band bottom.", "Counting from the valence-band top, the study from r²SCAN's energies, in the same gap, has (+2/0) unsettled at 0.61 eV; (0/−1) at 1.78 eV; (−1/−2) at 2.13 eV; (−2/−3) at 3.34 eV. That study's energy at a charge of 0 isn't plain r²SCAN's, whose self-interaction tends to spread a carrier. The trapped hole's energy is taken from its orbital, as calculated in the same structure without that carrier. Not all of that study's levels are settled.", "At a charge of +2, with one unpaired electron and 97% of the atoms' spin on two O, one O atom nearby moves 2.5 Å, into the empty site, and then has 1 O at 1.33 Å, while one other O atom moves 1.4 Å. At a charge of −1, its 3 nearest O (at first 2.10 Å away) move about 0.05 Å outwards. At a charge of −2, with one unpaired electron and 68% of the atoms' spin on one In, its 3 nearest O (at first 2.10 Å away) move about 0.05 Å outwards. At a charge of −3, its 3 nearest O (at first 2.10 Å away) move about 0.1 Å outwards.", "At a charge of +2, HSE06 leaves a force of 0.8 eV/Å, net of any in the perfect cell, on an atom, so that state might gain up to some tenths of an eV by relaxing. With self-interaction taken out, the study in r²SCAN traps a hole 1.78 eV from the valence-band top, at a charge of 0. Methods can differ by half an eV or more on such a carrier, even on one structure.", "HSE06 often makes so wide a gap too narrow, by a few tenths of an eV or, in the widest, by over 2 eV, so levels may lie further from one edge or both than is given, and one just inside the true gap may be missed.", "The remaining notes are on the crystal's structure and ground state.", "The crystal's relaxation began in space group P-1 with 10 atoms in the primitive cell, and ended within 0.03 Å of the higher symmetry of space group P-31m."]}, "run_times": {"this_property": ["Our DFT code, r²SCAN single point, 2 runs (10 atoms): 4 s (75 k-points) and 8 s (288 k-points) on 4 vCPUs.", "Our DFT code, HSE06 single point with band energies (10 atoms, 45 k-points, bands at 5 k-points): 41 s on 16 vCPUs (AMD EPYC).", "Our DFT code, r²SCAN single point with band energies (10 atoms, 144 k-points, bands at 4 k-points): 11 s on 4 vCPUs (Intel Xeon 6975P-C).", "Our DFT code, r²SCAN DFPT Γ-point phonons, permittivity and Born charges with their ground state (10 atoms, 75 k-points, further k-points of its own for the field's response): 18 s on 16 vCPUs (AMD EPYC).", "pydefect, finite-size charge corrections, 52 runs: 2 to 6 s each on 4 vCPUs, summing to 2.3 min.", "Its runs, timed or not, include those on the perfect crystal, and the semilocal search for the defect's structures."]}}